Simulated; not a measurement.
{"formula": "UCoGa", "space_group": "P-62m", "property": "orbital make-up of the electronic states", "method": {"name": "r²SCAN, with Löwdin's projections of the states", "program": "our DFT code", "known_error": "In our tests on 61 crystals, our DFT code and VASP agreed within 0.05 eV on a centre and 1 point on a share nine times in ten, but another choice of orbitals often changes a share by 10 to 60% of itself, and typically moves a centre by 0.1 eV, or by 0.3 for an early metal's d and 0.7 for a metal's p."}, "notes": ["Our DFT code projects the states on free atoms' orbitals, made orthogonal by Löwdin's method, and our own script averages over energy, so counts and shares are approximate.", "A shell's centre is the mean energy of the middle 80% of its filled states, over all its element's atoms, and its marks are the means around their 10% and 90% points. Its count includes its share of the bonds, so a formally empty shell has one too.", "Energies are from the Fermi level, and states are counted down to −12 eV, or −17 for U 6d, Ga 4s and Ga 4p. A shell may have gaps between its marks, so its centre is a mean and needn't be a level. Weight in a distant band can pull a mark far out, and the centre too.", "In reality the 5f states of U are much changed by spin–orbit coupling and by correlation, which are left out, so their figures are only a rough guide.", "Densities of states are of both spins, and are converged to about 5%, except beside narrow peaks and in dips. Those at the Fermi level are averaged over about 0.1 eV, so beside a steep edge they take in its tail.", "The rest of the states lies in shells that aren't named, such as most elements' outer s, or in no orbital, as between the atoms. Most metals' empty p shells aren't projected on, so their neighbours' counts and shares take in part of that weight.", "The d shell of U is wide enough to take in part of the neighbours' states, so its weight in the filled states and at the Fermi level can be too high.", "The remaining notes are on the crystal's structure and ground state.", "A partly filled 5f shell has several states in r²SCAN, and a calculation can end in one that is up to 0.1 eV per atom above the lowest, with another gap and another ranking of the magnetic orders. In our tests, r²SCAN's volumes for metals with moments on uranium ran from 4% too small to 7% too large.", "DFT can miss strong correlation in the 5f bands of uranium, so the real states at the Fermi level may be quite different.", "r²SCAN can give a metal moments that are too large, or that the real one lacks, and can choose the wrong order."], "caution": "The crystal's structure or ground state is in some doubt; see the notes after the results.", "structure": {"cell": {"a": 6.631, "c": 3.931}, "sites": [["U", "3f", 0.4272, 0, 0], ["Co", "1a", 0, 0, 0], ["Co", "2d", "1/3", "2/3", 0.5], ["Ga", "3g", 0.7652, 0, 0.5]], "relaxed_in": "r²SCAN", "starting_structure": "a calculated one from the Materials Project"}, "values": {"filled_shells": {"U 6d": {"electrons_per_atom": 3.0, "centre_eV": -2.72, "lower_mark_eV": -6.2, "upper_mark_eV": -0.6}, "U 5f": {"electrons_per_atom": 2.9, "centre_eV": -0.92, "lower_mark_eV": -2.4, "upper_mark_eV": -0.3}, "Co 3d": {"electrons_per_atom": 7.8, "centre_eV": -1.96, "lower_mark_eV": -3.1, "upper_mark_eV": -0.8}, "Ga 4s": {"electrons_per_atom": 1.0, "centre_eV": -6.67, "lower_mark_eV": -9.0, "upper_mark_eV": -2.5}, "Ga 4p": {"electrons_per_atom": 2.0, "centre_eV": -2.8, "lower_mark_eV": -6.4, "upper_mark_eV": -0.6}}, "states_at_the_fermi_level_per_eV_per_atom": 0.68, "mean_states_per_eV_per_atom_in_ranges_from_the_fermi_level": {"−1.5 to 0 eV": 1.35, "−0.3 to 0 eV": 0.8, "0 to 0.3 eV": 0.63, "0 to 1.5 eV": 1.71}, "shares_at_the_fermi_level_percent": {"U 5f": 50, "U 6d": 20, "Co 3d": 13, "Ga 4p": 12, "Ga 4s": 1, "the rest": 5}, "states_at_the_fermi_level_per_eV_per_atom_of_its_element": {"U 6d": 0.4, "U 5f": 1.01, "Co 3d": 0.27, "Ga 4s": 0.019, "Ga 4p": 0.24}}, "ground_state": {"method": "r²SCAN", "program": "our DFT code", "energy_above_hull_meV_per_atom": 0, "magnetic_order": "ferrimagnetic"}, "notes_on_the_results": {"notes": ["Within 1.5 eV of the Fermi level the density of states, per eV and atom and averaged over about 0.1 eV, is highest (3.34) at +1.45 eV. Within 1.5 eV of the Fermi level it is lowest (0.57) at +0.15 eV.", "The remaining notes are on the crystal's structure and ground state.", "The ground state's moments on uranium are the spins alone, without the orbital moments that spin–orbit coupling brings. The real moments on uranium, and their order, may be quite different, and in many such metals they vanish."]}, "run_times": {"this_property": ["Our DFT code, r²SCAN single point with density of states (9 atoms, 324 k-points, 2,448-point k-mesh for the density of states, spin-polarised): 61 s on 16 vCPUs (AMD EPYC)."]}}